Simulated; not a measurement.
{"formula": "Sc4RhPd2Au", "space_group": "R-3m", "property": "Mössbauer parameters", "of": {"nucleus": "197Au"}, "method": {"name": "r²SCAN", "program": "dft", "known_error": "Those of linear gold(I) were 11 to 38% too small, and those of square-planar gold(III) up to 1.9 mm/s off, most of all where the measured one is near zero."}, "notes": ["Spin–orbit coupling is left out, which can move the gradients at and beside Au. In our tests it moved some heavy elements' by next to nothing, and Bi's in Bi₂Se₃ by over half.", "The line was fitted to shifts from −1.47 to +2.45 mm/s, so one outside that range may be further off."], "values": {"sites": {"Au": {"isomer_shift_mm_per_s": null, "quadrupole_splitting_mm_per_s": -0.04, "Vzz_1e21_V_per_m2": -0.39, "asymmetry": 0, "Vzz_axis": "along c (towards a neighbouring Sc)"}}}, "structure": {"cell": {"a": 4.659, "c": 22.918}, "sites": [["Sc", "6c", 0, 0, 0.1213], ["Sc", "6c", 0, 0, 0.3724], ["Rh", "3a", 0, 0, 0], ["Pd", "6c", 0, 0, 0.2521], ["Au", "3b", 0, 0, 0.5]], "relaxed_in": "r²SCAN", "starting_structure": "a calculated one from the Alexandria database"}, "ground_state": {"method": "r²SCAN", "program": "dft", "energy_above_hull_meV_per_atom": 14, "magnetic_order": "none"}, "notes_on_the_results": {"notes": ["The parameters are for atoms at rest. Velocities are for the γ ray of 77.3 keV. The splitting has the sign of eQVzz, for the ground level's tabulated quadrupole moment Q of +547 mb (Stone, IAEA, INDC(NDS)-0833, 2021).", "At Au the isomer shift comes out as +6.35 mm/s.", "By Löwdin's projections in the DFT code, Au's d orbitals hold 9.59 electrons, and dxy + dx²−y² − (dxz + dyz)/2 − dz² is 0.00, with z along the axis of Vzz. These counts move charge from anions to cations, so they compare only between sites with like neighbours, and to about 0.03 electron. A positive imbalance makes Vzz more positive, but uneven p orbitals, which aren't counted, often outweigh it.", "The isomer shift is against a source in Pt, from the density at the nucleus by a straight line that is fitted to the measured shifts of 12 sites. It misses those by nearly a fifth of their range, so the shift isn't given as a value."]}, "run_times": {"this_property": ["r²SCAN single point with electric field gradients (8 atoms, 2,916 k-points): 2.4 min on 4 vCPUs (Intel Xeon).", "r²SCAN single point with electric field gradients on a coarser k-mesh as a check (8 atoms, 1,372 k-points): 62 s on 4 vCPUs (Intel Xeon).", "r²SCAN single point (8 atoms, 784 k-points): 23 s on 4 vCPUs (AMD EPYC).", "Together these used 15 vCPU-minutes."]}}